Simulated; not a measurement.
{"material": "amorphous W₅₅B₄₀Ta₅", "nominal_atomic_percent": {"B": 40.0, "Ta": 5.0, "W": 55.0}, "how_its_cells_were_made": "The learned potential PET-MAD-S 1.6 cooled 6 melts of about 100 atoms (starting temperature 4500 K) at 120 K/ps, with its pressure corrected to DFT's, to 45% of their starting temperature, and then to 300 K in a few ps. VASP, in r²SCAN at one k-point, without spin, then relaxed each glass's atoms and volume at 0 K. So fast a quench leaves more disorder than a real glass has, and the composition may really crystallise or unmix.", "cells": 5, "density": {"method": "The volume that VASP's r²SCAN gave after the learned potential's quench.", "known_error": "Against 31 measured amorphous metals it was 3% high on average, and its root-mean-square error in a change was 9%.", "g_per_cm3": 15.5}, "resistivity": {"method": "Calculated by the Kubo–Greenwood formula, in r²SCAN without spin, by our plane-wave PAW DFT code, at 500 eV on a shifted 3×3×3 mesh. The formula's delta function is broadened to a half-width of 0.1 eV at 1/e of its height. The cells' conductivities are averaged over the axes and then over the cells. The structure is VASP's relaxed one, with no thermal motion, so the temperature enters only by the Fermi function. Spin–orbit coupling, localisation beyond the cell, and a real sample's impurities, voids and surfaces are left out.", "known_error": "It narrowly missed our bar on 93 measured amorphous metals with under 40% of Mn, Fe and Co. It was about 10% low on average, and the root-mean-square error of the logarithm was 26% (32% among films), against 53% for one constant. By a split made afterwards, the 71 that are based on transition metals give 21% against 28%, with 83% of clearly different pairs in the right order, where our bar is 85%. All ten that measure over 300 µΩ cm came out at 0.4 to 0.7 of that. Only one of the 93 held nitrogen, and none was a boride or phosphide of an early transition metal.", "numerical_tests": "In tests on other cells, a 4×4×4 mesh moved seven resistivities by −2 to +7%. In PBEsol, 200 atoms moved three glasses' by about 1%, and raised a better conductor's by 19%. Our own sum on VASP's matrix elements agreed within 3% in three cells, in r²SCAN and PBEsol.", "cautions": ["Some of these results are doubtful; see the notes after them."], "at_300_k_microohm_cm": 170.0, "its_standard_error_over_the_cells": 6.0, "by_cell_microohm_cm": {"1": 177.0, "2": 169.0, "3": 149.0, "4": 180.0, "5": 181.0}, "at_other_broadenings_microohm_cm": {"0.05 eV": 181.0, "0.2 eV": 168.0, "0.4 eV": 160.0}, "notes_on_the_results": {"cautions": ["In cells 4 and 5, the program found no broadening at which the conductivity is level at 300 K.", "Among the checked alloys that were calculated at 100 to 200 µΩ cm, one constant did as well as this method (22%), so a small difference from another such alloy may not be real."]}}, "thermal_conductivity": {"method": "The electrons' part is from the same Kubo–Greenwood sums, in r²SCAN without spin, by our plane-wave PAW DFT code. The vibrations' part is by the harmonic theory of Allen and Feldman, in r²SCAN without spin, by our plane-wave PAW DFT code. That relaxed the atoms of cells 1 and 2 again, and found the force constants by perturbation theory, at 500 eV and Γ with the levels smeared by 0.2 eV. They were interpolated to 4×4×4 wavevectors, and the theory's delta function was given a standard deviation of 0.6 to 0.63 meV. The structure is frozen at every temperature. Anharmonicity and the long free paths of sound waves are left out.", "known_error": "It failed our check on 17 totals from laboratories, with a root-mean-square error of the logarithm of 44%, against 42% for a guess from one resistivity for all. Without one paper's three Fe–Sn films, whose values are indirect, those are 27 and 39%. By a split made afterwards, the seven non-magnetic ones, all bulk glasses of Zr or Pd, give 9 and 15%, but are too few to judge by. The electrons' part has the resistivity's error. In five non-magnetic glasses the vibrations' part was 0.4 to 0.8 of what the measured total leaves after the Wiedemann–Franz law. Only room temperature was compared.", "total_at_300_k_w_per_m_k": 4.78, "electrons_part_at_300_k_w_per_m_k": 4.27, "their_lorenz_number_v2_per_k2": 2.42e-08, "vibrations_part_at_300_k_w_per_m_k": 0.52, "total_by_temperature_w_per_m_k": {"100 K": 1.85, "150 K": 2.62, "200 K": 3.35, "250 K": 4.07, "300 K": 4.78, "400 K": 6.23, "500 K": 7.69, "600 K": 9.18}}, "thermopower": {"method": "The same Kubo–Greenwood sums, in r²SCAN without spin, by our plane-wave PAW DFT code.", "known_error": "It isn't converged in the mesh or the broadening, and halving or doubling that flipped its sign in about a third of 270 alloys. In three papers' nine glasses, eight of them based on Ca or Ga, its sign was right, and its root-mean-square error was 4 µV/K, against 6 for guessing zero. It didn't follow their changes with composition.", "at_300_k_microvolt_per_k": -5.4, "its_standard_error_over_the_cells": 3.0, "at_other_broadenings_microvolt_per_k": {"0.05 eV": 0.4, "0.2 eV": -2.7}}, "density_of_states": {"method": "Our sums over the same levels, in r²SCAN without spin, by our plane-wave PAW DFT code, each broadened by exp(−x²/s²) with s = 0.15 eV, and counting both spins.", "known_error": "It wasn't checked against measurements. A measured Sommerfeld coefficient is larger than the bare one, by the electrons' coupling to vibrations and spins.", "at_the_fermi_level_per_ev_and_atom": 0.39, "bare_sommerfeld_coefficient_mj_per_k2_and_mole_of_atoms": 0.93, "by_depth_below_the_fermi_level_per_ev_and_atom": {"0.5 eV": 0.42, "1 eV": 0.47, "1.5 eV": 0.53, "2 eV": 0.62, "2.5 eV": 0.68, "3 eV": 0.74, "3.5 eV": 0.77, "4 eV": 0.75, "4.5 eV": 0.68, "5 eV": 0.56, "5.5 eV": 0.43, "6 eV": 0.36, "6.5 eV": 0.32, "7 eV": 0.28, "7.5 eV": 0.22, "8 eV": 0.21}}, "thermodynamics": {"method": "Our harmonic sums over the modes of cells 1 and 2, in r²SCAN without spin, by our plane-wave PAW DFT code, at constant volume and with no part for electrons or spins.", "known_error": "They weren't checked against measurements. They leave out anharmonicity, expansion, the glass transition and the configurational entropy.", "heat_capacity_j_per_g_k": {"100 K": 0.0972, "150 K": 0.126, "200 K": 0.147, "250 K": 0.163, "300 K": 0.175, "400 K": 0.19, "500 K": 0.198, "600 K": 0.204}, "vibrational_entropy_at_300_k_j_per_k_and_mole_of_atoms": 25.3, "zero_point_energy_mev_per_atom": 57.8}, "notes_on_the_results": {"remarks": ["One melt gave no relaxation. The relaxation stalled."]}, "run_times": ["r²SCAN ground state and Kubo–Greenwood sums in our DFT code, 5 runs (98 to 102 atoms): 119 to 136 s each on 16 vCPUs (AMD EPYC).", "r²SCAN relaxation, perturbation theory and Allen–Feldman sums in our DFT code, 2 runs (98 to 102 atoms): 432 to 478 s each on 16 vCPUs (AMD EPYC)."]}